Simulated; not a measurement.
{"formula": "Cd3As2", "space_group": "I4_1/acd", "property": "relaxed structure and ground state", "method": {"name": "PBEsol", "program": "dft", "in_general": "The crystal is relaxed with density functional theory in a plane-wave PAW code, using PBEsol, a GGA functional, with spin. DFT starts from a learned potential's guess (PET-MAD or PET-OMat) where that lies near the starting structure, and from the starting structure too where the guess goes far. A few collinear magnetic orders are tried wherever a moment survives, and the relaxation keeps the starting symmetry unless such an order lowers it. All this is at 0 K, for perfectly ordered crystals, without zero-point energy, spin–orbit coupling, a Hubbard U or long-range dispersion forces."}, "structure": {"origin_choice": 2, "cell": {"a": 12.599, "c": 25.439}, "sites": [["Cd", "32g", 0.1103, 0.1346, 0.3228], ["Cd", "32g", 0.1182, 0.1079, 0.0624], ["Cd", "32g", 0.1187, 0.1134, 0.6982], ["As", "16d", 0, 0.25, 0.2533], ["As", "16e", 0.2394, 0, 0.25], ["As", "32g", 0.0092, 0.006, 0.627]], "relaxed_in": "PBEsol", "starting_structure": "a measured one from the Crystallography Open Database", "before_relaxation": {"space_group": "I4_1/acd", "origin_choice": 2, "cell": {"a": 12.633, "c": 25.427}, "sites": [["Cd", "32g", 0.1078, 0.1383, 0.3225], ["Cd", "32g", 0.1188, 0.1061, 0.0625], ["Cd", "32g", 0.1196, 0.1105, 0.6975], ["As", "16d", 0, 0.25, 0.2507], ["As", "16e", 0.2392, 0, 0.25], ["As", "32g", 0.0079, 0.004, 0.6268]]}}, "values": {"volume_Å3_per_atom": 25.24, "density_g_per_cm3": 6.41, "formation_energy_eV_per_atom": -0.05, "band_gap_eV": 0.0, "magnetic_order": "none"}, "measured": ["Measured at 100 K: a = 12.633 Å and c = 25.427 Å (Ali et al., Inorganic Chemistry, 2014; COD 4337945). The relaxed volume is 0.5% smaller. In the measured cell, the relaxed fractional coordinates put every atom within 0.07 Å of its measured place."], "notes_on_the_results": {"notes": ["Relaxed Cd₃As₂: space group I4_1/acd, 80 atoms in the primitive cell, 25.24 Å³ per atom, 6.41 g/cm³", "Neighbours: Cd1 has 4 As at 2.65 to 2.99 Å and 3 Cd (1 at 3.39, 1 at 3.46 and 1 at 3.47 Å) [CdAs₄ tetrahedron, uneven bonds, angles 100 to 119°]. Cd2 has 4 As at 2.60 to 2.92 Å and 5 Cd at 3.21 to 3.46 Å [CdAs₄ tetrahedron, uneven bonds, angles 100 to 123°]. Cd3 has 4 As at 2.64 to 2.95 Å and 2 Cd at 3.23 and 3.31 Å [CdAs₄ tetrahedron, uneven bonds, angles 97 to 118°]. As1 has 6 Cd (4 at 2.68 and 2 at 2.87 Å). As2 has 6 Cd (2 at 2.60, 2 at 2.64 and 2 at 2.99 Å). As3 has 6 Cd at 2.63 to 2.95 Å.", "Formation energy: −0.050 eV per atom, from hcp Cd (space group P6_3/mmc) and grey As (space group R-3m).", "Magnetism: no moments. No lower state came from starting with parallel spins.", "Band gap (PBEsol): none, or under 0.05 eV, as the valence and conduction bands touch or nearly do. They are at most 0.01 eV apart, and the search goes no further. The density of states at the Fermi level, averaged over about 0.1 eV, is under 0.02 per eV per atom."]}, "run_times": {"this_calculation": ["The learned potential PET-MAD, first guess at the structure, which DFT may not use (80 atoms): 16 s on 4 vCPUs (AMD EPYC).", "PBEsol single point, 5 runs (80 atoms): from 36 s (16 k-points, light settings) to 1.9 min (16 k-points, spin-polarised, light settings) on 16 vCPUs, summing to 5.7 min.", "PBEsol relaxation (80 atoms, 3×3×3 k-mesh, 5 steps): 2.1 min on 16 vCPUs (AMD EPYC).", "PBEsol single point with band energies, 2 runs (80 atoms, 32 k-points): 61 s (bands at 3 k-points) and 4.3 min (bands at 40 k-points) on 16 vCPUs.", "Together these used 3.5 vCPU-hours."]}}